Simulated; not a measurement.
{"formula": "ZnFeO(PO4)", "space_group": "Cc", "property": "electronic permittivity and Born charges", "method": {"name": "HSE06 perturbation theory, with the ions held, on the structure from r²SCAN+U (U = 2.5 eV on Fe), in its magnetic order", "program": "dft", "known_error": "In our tests of HSE06 on 15 magnetic insulators, beside four in which it gave no value or didn't finish, the electronic permittivity was typically 6% from the measured one, and no crystal's mean error was much over 10%, except in two compounds of Eu, whose values were 20 and 51% too high."}, "notes": ["The indices and the reflectance, at normal incidence, hold well below the gap and above the vibrations, and the polarisability is by Clausius and Mossotti's relation. A single permittivity is a mean over directions, and the single index and the reflectance follow from the mean electronic permittivity. The principal indices are listed lowest first, and the birefringence is their spread.", "Tensors have x along a and y in the plane of a and b, and a Born tensor is that of the atom at its site's listed position, with a row for each direction of the field. An element's sites are numbered in the structure's order.", "The structure's stability wasn't tested in HSE06.", "The remaining notes are on the crystal's structure and ground state.", "In our tests on oxides, the gap in r²SCAN with a U missed measured ones by 0.5 eV on average, and was about as often too wide as too narrow.", "r²SCAN+U can choose the wrong magnetic order, or give one to a crystal that really has none."], "values": {"electronic_permittivity": 3.55, "refractive_index": 1.89, "principal_refractive_indices": [1.767, 1.873, 2.008], "birefringence": 0.241, "reflectance_below_the_gap": 0.094, "electronic_polarisability_Å3_per_formula_unit": 10.2, "electronic_permittivity_tensor": [[3.32, 0, -0.37], [0, 3.51, 0], [-0.37, 0, 3.84]], "born_charges_e": [{"site": "Zn", "mean": 2.22, "tensor": [[1.8, 0.02, -0.21], [0.02, 2.7, -0.03], [-0.21, -0.04, 2.16]]}, {"site": "Fe", "mean": 4.14, "tensor": [[3.99, -0.12, -0.65], [0.04, 3.57, 0.48], [-0.56, 0.52, 4.87]]}, {"site": "P", "mean": 3.83, "tensor": [[3.51, -0.03, -0.12], [0.07, 4.29, -0.07], [-0.33, 0.04, 3.68]]}, {"site": "O1", "mean": -2.4, "tensor": [[-1.81, 0.01, 1.22], [0, -1.92, 0], [1.2, 0, -3.47]]}, {"site": "O2", "mean": -1.94, "tensor": [[-1.41, -0.41, 0.56], [-0.44, -2.36, 0.79], [0.57, 0.75, -2.05]]}, {"site": "O3", "mean": -1.95, "tensor": [[-2.31, 0.36, -0.72], [0.41, -2.03, 0.23], [-0.67, 0.21, -1.51]]}, {"site": "O4", "mean": -1.95, "tensor": [[-2.33, 0.34, -0.71], [0.43, -2.04, 0.3], [-0.65, 0.32, -1.49]]}, {"site": "O5", "mean": -1.95, "tensor": [[-1.44, -0.37, 0.64], [-0.37, -2.21, 0.65], [0.65, 0.67, -2.2]]}]}, "structure": {"cell": {"a": 7.364, "b": 8.032, "c": 7.07, "beta": 117.69}, "sites": [["Zn", "4a", 0, 0.188, 0], ["Fe", "4a", 0.002, 0.495, 0.2713], ["P", "4a", 0.0026, 0.1402, 0.5211], ["O", "4a", 0.0026, 0.4178, 0.0199], ["O", "4a", 0.0228, 0.2494, 0.355], ["O", "4a", 0.1828, 0.0135, 0.6231], ["O", "4a", 0.3208, 0.4847, 0.9152], ["O", "4a", 0.4831, 0.2532, 0.1912]], "relaxed_in": "r²SCAN+U (U = 2.5 eV on Fe)", "starting_structure": "a calculated one from the Alexandria database"}, "ground_state": {"method": "r²SCAN+U", "program": "dft", "energy_above_hull_meV_per_atom": 38, "magnetic_order": "antiferromagnetic"}, "run_times": {"this_property": ["HSE06 single point (32 atoms, 16 k-points, spin-polarised): 84 s on 16 vCPUs (Intel Xeon).", "HSE06 DFPT permittivity and Born charges with their ground state (32 atoms, 16 k-points, further k-points of its own for the field's response, spin-polarised): 12 min on 32 vCPUs (Intel Xeon).", "Together these used 6.8 vCPU-hours."]}}